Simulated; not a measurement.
{"formula": "KBO2", "space_group": "R-3c", "property": "relaxed structure and ground state", "method": {"name": "vdW-DF-cx", "program": "VASP 6.6.1", "in_general": "The crystal is relaxed with density functional theory in VASP, a plane-wave PAW code, using vdW-DF-cx, a nonlocal van der Waals functional, with spin. DFT starts from a learned potential's guess (PET-MAD or PET-OMat) where that lies near the starting structure, and from the starting structure too where the guess goes far. A few collinear magnetic orders are tried wherever a moment survives, and the relaxation keeps the starting symmetry unless such an order lowers it. All this is at 0 K, for perfectly ordered crystals, without zero-point energy, spin–orbit coupling or a Hubbard U. VASP gives the energies, forces and stresses, and our own optimiser moves the atoms and the cell, with the stress corrected for the finite cutoff."}, "values": {"volume_Å3_per_atom": 14.19, "density_g_per_cm3": 2.4, "formation_energy_eV_per_atom": -2.369, "band_gap_eV": 4.41, "least_direct_gap_eV": 4.41, "magnetic_order": "none"}, "structure": {"cell": {"a": 12.816, "c": 7.184}, "sites": [["K", "18e", 0.441, 0, 0.25], ["B", "18e", 0.1133, 0, 0.25], ["O", "18e", 0.2165, 0, 0.25], ["O", "18e", 0.8913, 0, 0.25]], "relaxed_in": "vdW-DF-cx", "starting_structure": "a measured one from the Crystallography Open Database", "before_relaxation": {"space_group": "R-3c", "cell": {"a": 12.76, "c": 7.34}, "sites": [["K", "18e", 0.4387, 0, 0.25], ["B", "18e", 0.1111, 0, 0.25], ["O", "18e", 0.2157, 0, 0.25], ["O", "18e", 0.8916, 0, 0.25]]}}, "measured": ["Measured at an unlisted temperature: a = 12.760 Å and c = 7.340 Å (Schneider and Carpenter, Acta Crystallographica B 26, 1189, 1970; COD 2106433). The relaxed volume is 1.3% smaller. In the measured cell, the relaxed fractional coordinates put every atom within 0.03 Å of its measured place."], "notes_on_the_results": {"notes": ["Relaxed KBO₂: space group R-3c, 24 atoms in the primitive cell, 14.19 Å³ per atom, 2.40 g/cm³", "Neighbours: K has 7 O at 2.77 to 2.88 Å. B has 3 O (1 at 1.32 and 2 at 1.42 Å). O1 has 1 B at 1.32 Å and 5 K (2 at 2.78, 2 at 2.80 and 1 at 2.88 Å). O2 has 2 B at 1.42 Å (124° apart) and 2 K at 2.77 Å. The shortest K–B distance is 3.10 Å and K–K 3.38 Å.", "Formation energy: −2.369 eV per atom, from bcc K (space group Im-3m), α-rhombohedral B (space group R-3m) and O₂ molecules.", "Magnetism: no moments survive from a start with parallel spins.", "Band gap (vdW-DF-cx): 4.41 eV, direct, at Γ."]}, "run_times": {"this_calculation": ["VASP, vdW-DF-cx single point, 2 runs (24 atoms): 59 s (3×3×3 k-mesh, spin-polarised, light settings) and 1.7 min (80 k-points) on 32 vCPUs.", "The learned potential PET-OMat, finite-difference Hessian to precondition DFT's relaxation (24 atoms): 8 s on 4 vCPUs (Intel Xeon).", "VASP, vdW-DF-cx relaxation (24 atoms, 3×3×3 k-mesh, 3 steps): 1.7 min on 32 vCPUs (Intel Xeon).", "VASP, vdW-DF-cx single point with band energies (24 atoms, 28 k-points, bands at 47 k-points): 2.7 min on 32 vCPUs (AMD EPYC).", "Together these used 3.8 vCPU-hours."]}}